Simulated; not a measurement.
{"formula": "CoNiIr2", "space_group": "C2/m", "property": "Bader charges", "method": {"name": "r²SCAN, with Bader's analysis of the density", "program": "our DFT code", "known_error": "In our tests on over 100 crystals, our DFT code's and VASP's mean charges of an element differed by 0.01 e in the median, and by about 0.3 e at most, in perchlorates, where our DFT code's match a calculation with all the electrons."}, "notes": ["A Bader charge is not an oxidation state: in a salt it's usually smaller, and in an alloy it also counts how the atoms share the space.", "Our own script averages the atoms' charges, and gives any maximum of the density on a bond between two like atoms of a non-metal or metalloid to those atoms.", "Electrons between the atoms, as in an electride, count as an atom's unless the density has a maximum there.", "The values leave out spin–orbit coupling.", "The remaining notes are on the crystal's structure and ground state.", "r²SCAN puts the magnetic metals Cr, Fe and Co too low in energy beside many of their compounds, so one that has been made can seem unstable, most of all where that element is among its competing phases.", "r²SCAN can give a metal moments that are too large, or that the real one lacks, and can choose the wrong order."], "values": {"mean_charges_e": {"Co": 0.47, "Ni": 0.23, "Ir": -0.35}, "mean_basin_volumes_Å3": {"Co": 10.1, "Ni": 10.4, "Ir": 15.3}}, "structure": {"cell": {"a": 8.524, "b": 2.648, "c": 4.611, "beta": 100.16}, "sites": [["Co", "2a", 0, 0, 0], ["Ni", "2d", 0, 0.5, 0.5], ["Ir", "4i", 0.2513, 0, 0.7493]], "relaxed_in": "r²SCAN", "starting_structure": "a calculated one from the Alexandria database"}, "ground_state": {"method": "r²SCAN", "program": "our DFT code", "energy_above_hull_meV_per_atom": 38, "magnetic_order": "ferromagnetic"}, "run_times": {"this_property": ["Our DFT code, r²SCAN single point with Bader charges (4 atoms, 4,752 k-points, spin-polarised): 88 s on 16 vCPUs (Intel Xeon)."]}}